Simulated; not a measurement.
{"property": "binding energies and charge levels of a defect pair", "host": "monoclinic HfO₂", "formula": "HfO2", "space_group": "P2_1/c", "defect": "In on a site of Hf next to Ti on a site of Hf", "symbol": "In_Hf–Ti_Hf", "method": "The defects' values and the gaps are calculated by DFT, and not measured. The main ones are the hybrid HSE06's, with PBE0's and r²SCAN's beside them where those were obtained. The program is the DFT code, a plane-wave PAW code, at 420 eV, with one mean-value k-point in each supercell. In every functional the cell is held at r²SCAN's lattice, and the host's sites and the distances between them are r²SCAN's. At each charge r²SCAN relaxed many starts in the small cell (sites, bonds made or broken, spins and random moves), and the best of those in the main cell. HSE06 then relaxed the best few at the charges that might be stable, with further starts where a carrier might settle on one atom. PBE0, whose gap is wider, relaxed HSE06's lowest states again. Charged cells have Kumagai and Oba's correction (Phys. Rev. B 89, 195205), by our own code, with the static permittivity. Band edges are the perfect crystal's in the same functional, a hybrid's from a coarse mesh plus r²SCAN's change to a fine one, and they aren't shifted to the measured gap. As a check of the size, r²SCAN's lowest structures were relaxed again in the large cell. There is no spin–orbit coupling, dispersion term or vibrational energy. Each run's spin is collinear and fixed. Open shells with no net spin were tried only on dangling bonds in a covalent crystal, or where some moments had turned over by themselves. Holes on separate anions were mostly tried only with parallel spins, so their net spin is undecided.", "known_error": "Against 60 measured levels of pairs, most of them in Si and none a deep one in an oxide, this method's HSE06 missed by 0.09 eV on average and by at most 0.42, so close levels or spins may be in the wrong order, and 14 of the 60 came out metastable or at or beyond a band's edge. Against 18 measured binding energies HSE06 missed by 0.21 eV on average and by at most 0.74, nearly always binding too strongly. Other functionals' values weren't checked against measurements. Levels in wide-gap oxides and nitrides are probably less sure, since they move with the share of exact exchange. The large cell moved about 95% of r²SCAN's levels and bindings by 0.09 eV or less, though it tends to move a layered host's further. Searching 61 defects again, with three times the random moves, found a lower state in HSE06 for 5 of them, by 0.2 to 0.5 eV, and at 7 of 183 stable charges.", "definitions": "The two parts are nearest neighbours of their kinds of site, and an interstitial lies beside its partner or on an atom beside it. A binding energy is the separate parts' energy less the pair's, so it's positive where they attract. At a fixed charge the parts share it in the cheapest way that their counted states allow, which may leave a hole (h⁺) or an electron (e⁻) to the crystal. At a given Fermi level each has its own stable charge, and electrons come and go at that level. A neutral defect is the lowest of its neutral state and its charged ones with their carriers given to the crystal, at the band's edge or self-trapped. Each charge has the lowest sites, shape and spin that were found for it, so a level may join states on unlike sites. Levels are thermodynamic. Stable charges, structures and unlabelled values are HSE06's. A level at or just beyond an edge is of a localised state, and may lie inside the real gap, above all where HSE06's is too narrow. Another functional's values are for the same charges, from its own valence band, and may lie outside its own gap. They're left out where no such state was obtained in it, or its lowest isn't counted. A state isn't counted if a carrier has over 30% of its weight spread on the far half of the atoms, so shallow, hydrogen-like levels are missing, and such a donor or acceptor shows as charged across the gap. Nor is one in which the host breaks down at an extreme charge, by joining its anions with more holes than the parts bring or by further atoms leaving their sites, though most that have a milder charge's shape do count, as do most pairs with v_O at +2. Such states weren't searched in full. A state's energy is its cell's less the perfect cell's, with its electrons exchanged at the valence band's top and no reservoir for its atoms. Its nearest atoms are in Å from its middle. An atom's moment is the spin in its share of the cell, which can be a neighbour's dangling bond's. A small v is a vacancy.", "notes_with_values_in_HSE06_unless_they_name_another_method": ["Some of these results are doubtful; see the notes after them."], "band_gap_eV": {"HSE06": 5.69, "PBE0": 6.45, "r2SCAN": 4.59}, "binding_energies": {"at_fixed_charge": [{"reaction": "In_Hf(+1) + Ti_Hf(0) → In_Hf–Ti_Hf(+1)", "binding_eV": {"HSE06": 0.25, "PBE0": 0.26}}, {"reaction": "In_Hf(0) + Ti_Hf(0) → In_Hf–Ti_Hf(0)", "binding_eV": {"HSE06": 0.19, "PBE0": 0.2}}, {"reaction": "In_Hf(-1) + Ti_Hf(0) → In_Hf–Ti_Hf(-1)", "binding_eV": {"HSE06": 0.17, "PBE0": 0.17, "r2SCAN": 0.15, "r2SCAN_in_the_large_cell": 0.15}}, {"reaction": "In_Hf(-1) + Ti_Hf(-1) → In_Hf–Ti_Hf(-2)", "binding_eV": {"HSE06": -0.15, "PBE0": -0.15, "r2SCAN": -0.14, "r2SCAN_in_the_large_cell": -0.16}}, {"reaction": "In_Hf(-1) + Ti_Hf(-2) → In_Hf–Ti_Hf(-3)", "binding_eV": {"HSE06": -0.33, "PBE0": -0.33, "r2SCAN": -0.32, "r2SCAN_in_the_large_cell": -0.34}}], "by_fermi_level_in_HSE06": [{"fermi_level": "the host's own trapped hole's", "reaction": "In_Hf(+1) + Ti_Hf(+1) + e⁻ → In_Hf–Ti_Hf(+1)", "binding_eV": {"HSE06": 0.05}}, {"fermi_level": "mid-gap", "reaction": "In_Hf(-1) + Ti_Hf(0) → In_Hf–Ti_Hf(-1)", "binding_eV": {"HSE06": 0.17}}, {"fermi_level": "the conduction band's bottom", "reaction": "In_Hf(-1) + Ti_Hf(-2) → In_Hf–Ti_Hf(-3)", "binding_eV": {"HSE06": -0.33}}], "between_neutral_defects_in_HSE06": {"binding_eV": {"HSE06": 0.19}, "with_their_carriers_in_the_crystal": []}, "further_apart_in_r2SCAN": {"charge": -1, "about": "Some pairings beyond nearest neighbours, on the nearest pair's kinds of site, each relaxed once at its spin, with no search. A negative energy means that it's bound more strongly.", "pairings": [{"sites_apart_Å": 4.54, "energy_above_the_nearest_pair_eV": {"r2SCAN": 0.14}}]}}, "stable_charges_in_HSE06": [1, 0, -1, -2, -3], "charge_transition_levels": [{"transition": "(+1/0)", "above_valence_band_eV": {"HSE06": 0.41, "PBE0": 0.79}, "below_conduction_band_in_HSE06_eV": 5.28}, {"transition": "(0/-1)", "above_valence_band_eV": {"HSE06": 0.6, "PBE0": 0.98}, "below_conduction_band_in_HSE06_eV": 5.09}, {"transition": "(-1/-2)", "above_valence_band_eV": {"HSE06": 4.05, "PBE0": 4.43, "r2SCAN": 3.63, "r2SCAN_in_the_large_cell": 3.64}, "below_conduction_band_in_HSE06_eV": 1.63}, {"transition": "(-2/-3)", "above_valence_band_eV": {"HSE06": 5.49, "PBE0": 5.89, "r2SCAN": 4.63, "r2SCAN_in_the_large_cell": 4.63}, "below_conduction_band_in_HSE06_eV": 0.2}], "parts_alone": {"In_Hf": {"stable_charges_in_HSE06": [1, 0, -1], "charge_transition_levels": [{"transition": "(+1/0)", "above_valence_band_eV": {"HSE06": 0.35, "PBE0": 0.73}, "below_conduction_band_in_HSE06_eV": 5.34}, {"transition": "(0/-1)", "above_valence_band_eV": {"HSE06": 0.57, "PBE0": 0.95, "r2SCAN": 0.09, "r2SCAN_in_the_large_cell": 0.07}, "below_conduction_band_in_HSE06_eV": 5.11}]}, "Ti_Hf": {"stable_charges_in_HSE06": [1, 0, -1, -2], "charge_transition_levels": [{"transition": "(+1/0)", "above_valence_band_eV": {"HSE06": 0.31, "PBE0": 0.69}, "below_conduction_band_in_HSE06_eV": 5.38}, {"transition": "(0/-1)", "above_valence_band_eV": {"HSE06": 3.74, "PBE0": 4.12, "r2SCAN": 3.33, "r2SCAN_in_the_large_cell": 3.33}, "below_conduction_band_in_HSE06_eV": 1.95}, {"transition": "(-1/-2)", "above_valence_band_eV": {"HSE06": 5.31, "PBE0": 5.71, "r2SCAN": 4.45, "r2SCAN_in_the_large_cell": 4.45}, "below_conduction_band_in_HSE06_eV": 0.38}]}}, "states": [{"method": "HSE06", "charge": 1, "stable_for_fermi_levels_eV": [0.0, 0.41], "net_spin_μB": 2, "structure": "One Ti lies on a 7-fold site of Hf, with 7 O at 1.91 to 2.11 Å. One In lies on a 7-fold site of Hf, with 7 O at 2.08 to 2.37 Å. Those two atoms are 3.54 Å apart. Its largest moments, in μB, are 0.85 on O, 0.71 on O and 0.35 on O.", "energy_eV": {"HSE06": 23352.466}, "of_which_Kumagai_Oba_correction_eV": -0.154, "nearest_atoms": ["Ti 1.35 -0.21 1.13", "In -1.35 0.21 -1.13", "O 0.01 -1.49 1.60", "O 1.83 1.21 2.44", "O 2.71 -1.27 0.13", "O -0.36 0.91 0.91", "O 2.27 -1.22 2.66", "O -0.12 1.74 -1.82", "O 0.41 -0.93 -0.59", "O 2.18 1.29 -0.11", "O -2.00 -1.24 -2.56", "O -2.83 1.40 -0.05", "O -2.43 -1.32 0.10", "O -2.50 1.34 -2.80"], "next_state_found": {"method": "HSE06", "higher_by_eV": {"HSE06": 0.1}, "net_spin_μB": 2, "structure": "One Ti lies on a 7-fold site of Hf, with 7 O at 1.86 to 2.39 Å. One In lies on a 7-fold site of Hf, with 7 O at 2.08 to 2.48 Å. Those two atoms are 3.43 Å apart. Its largest moments, in μB, are 0.83 on O and 0.83 on O."}}, {"method": "HSE06", "charge": 0, "stable_for_fermi_levels_eV": [0.41, 0.6], "net_spin_μB": 1, "structure": "One Ti lies on a 7-fold site of Hf, with 7 O at 1.88 to 2.26 Å. One In lies on a 7-fold site of Hf, with 7 O at 2.09 to 2.40 Å. Those two atoms are 3.39 Å apart. Its largest moments, in μB, are 0.85 on O.", "energy_eV": {"HSE06": 23352.872}, "of_which_Kumagai_Oba_correction_eV": 0, "nearest_atoms": ["Ti 1.26 -0.24 1.11", "In -1.26 0.24 -1.11", "O -0.01 -1.45 1.79", "O 0.52 -0.78 -0.66", "O 2.73 -1.20 0.18", "O -0.39 0.96 0.94", "O -0.16 1.87 -1.79", "O 1.81 1.27 2.46", "O 2.29 -1.17 2.70", "O -2.00 -1.17 -2.54", "O -2.82 1.46 -0.04", "O -2.42 -1.25 0.13", "O 2.21 1.42 -0.10", "O -2.51 1.41 -2.78"], "next_state_found": {"method": "HSE06", "higher_by_eV": {"HSE06": 0.06}, "net_spin_μB": 1, "structure": "One In lies on a 7-fold site of Hf, with 7 O at 2.12 to 2.39 Å. One Ti lies on a 7-fold site of Hf, with 7 O at 1.81 to 2.44 Å. Those two atoms are 3.75 Å apart. Its largest moments, in μB, are 0.80 on O."}}, {"method": "HSE06", "charge": -1, "stable_for_fermi_levels_eV": [0.6, 4.05], "net_spin_μB": 0, "structure": "One In lies on a 7-fold site of Hf, with 7 O at 2.10 to 2.41 Å. One Ti lies on a 7-fold site of Hf, with 7 O at 1.80 to 2.41 Å. Those two atoms are 3.76 Å apart.", "energy_eV": {"HSE06": 23353.467}, "of_which_Kumagai_Oba_correction_eV": 0.319, "nearest_atoms": ["In -1.38 1.25 0.24", "Ti 1.38 -1.25 -0.24", "O 0.43 0.09 0.50", "O -0.17 -2.34 -0.49", "O 0.74 -0.65 -2.05", "O 2.10 -2.66 1.14", "O -0.24 2.84 -0.53", "O 2.98 -0.21 -1.14", "O -2.09 -0.17 -1.21", "O -0.63 1.96 2.15", "O -3.02 2.45 1.24", "O -2.54 -0.28 1.45", "O 2.56 -2.85 -1.43", "O -2.61 2.41 -1.47", "O 2.68 -0.18 1.49"], "next_state_found": {"method": "HSE06", "higher_by_eV": {"HSE06": 0.06}, "net_spin_μB": 0, "structure": "One In lies on a 7-fold site of Hf, with 7 O at 2.08 to 2.32 Å. One Ti lies on a 7-fold site of Hf, with 7 O at 1.81 to 2.40 Å. Those two atoms are 3.84 Å apart."}}, {"method": "HSE06", "charge": -2, "stable_for_fermi_levels_eV": [4.05, 5.49], "net_spin_μB": 1, "structure": "One In lies on a 7-fold site of Hf, with 7 O at 2.10 to 2.43 Å. One Ti lies on a 7-fold site of Hf, with 7 O at 1.94 to 2.40 Å. Those two atoms are 3.79 Å apart. Its largest moments, in μB, are 0.89 on Ti.", "energy_eV": {"HSE06": 23357.52}, "of_which_Kumagai_Oba_correction_eV": 0.822, "nearest_atoms": ["In -1.40 1.26 0.25", "Ti 1.40 -1.26 -0.25", "O 0.40 0.21 0.54", "O -0.26 -2.39 -0.50", "O 0.69 -0.61 -2.10", "O -0.29 2.89 -0.51", "O -2.15 -0.16 -1.21", "O 3.01 -0.15 -1.19", "O 2.07 -2.74 1.23", "O -0.68 1.99 2.19", "O 2.53 -2.84 -1.42", "O -3.06 2.45 1.24", "O -2.59 -0.28 1.46", "O 2.66 -0.18 1.48", "O -2.65 2.42 -1.47"], "next_state_found": {"method": "HSE06", "higher_by_eV": {"HSE06": 0.03}, "net_spin_μB": 1, "structure": "One Ti lies on a 7-fold site of Hf, with 7 O at 2.02 to 2.34 Å. One In lies on a 7-fold site of Hf, with 7 O at 2.09 to 2.41 Å. Those two atoms are 3.99 Å apart. Its largest moments, in μB, are 0.89 on Ti."}}, {"method": "HSE06", "charge": -3, "stable_for_fermi_levels_eV": [5.49, 5.69], "net_spin_μB": 2, "structure": "One In lies on a 7-fold site of Hf, with 7 O at 2.10 to 2.42 Å. One Ti lies on a 7-fold site of Hf, with 7 O at 2.14 to 2.33 Å. Those two atoms are 3.95 Å apart. Its largest moments, in μB, are 1.61 on Ti.", "energy_eV": {"HSE06": 23363.01}, "of_which_Kumagai_Oba_correction_eV": 1.508, "nearest_atoms": ["In -0.18 1.49 1.29", "Ti 0.18 -1.49 -1.29", "O 1.60 0.42 1.61", "O 0.97 3.09 0.54", "O -0.95 0.11 -0.13", "O 1.99 -0.39 -1.04", "O 1.43 -3.05 -2.07", "O 0.98 -2.18 0.60", "O 0.57 2.20 3.26", "O -1.81 2.66 2.29", "O -0.45 0.04 -2.82", "O -1.46 -2.65 -0.26", "O -1.33 -0.08 2.52", "O -0.98 -2.58 -3.00", "O -1.40 2.66 -0.44"], "next_state_found": {"method": "HSE06", "higher_by_eV": {"HSE06": 0.12}, "net_spin_μB": 2, "structure": "One Ti lies on a 7-fold site of Hf, with 7 O at 2.10 to 2.36 Å. One In lies on a 7-fold site of Hf, with 7 O at 2.06 to 2.45 Å. Those two atoms are 3.93 Å apart. Its largest moments, in μB, are 1.60 on Ti."}}, {"method": "HSE06", "charge": -5, "stable_for_fermi_levels_eV": null, "net_spin_μB": 0, "structure": "One In lies on a 7-fold site of Hf, with 6 O at 2.00 to 2.32 Å. One Ti lies between the sites, with 5 O at 1.94 to 2.17 Å and 2 Hf at 2.76 to 2.80 Å. A 7-fold site of Hf is empty, 3.07 Å from the In and 1.87 Å from the Ti. Those two atoms are 3.66 Å apart.", "energy_eV": {"HSE06": 23376.9}, "of_which_Kumagai_Oba_correction_eV": 3.346}], "search": {"charges_tried": [-5, -4, -3, -2, -1, 0, 1, 2], "r2SCAN_relaxations_in_the_small_cell": 379, "r2SCAN_relaxations_in_the_main_cell": 42, "HSE06_relaxations": 29}, "host_crystal": {"lattice": "relaxed in r²SCAN", "primitive_cell_Å": ["5.1140 0.0000 -0.0063", "0.0000 5.1815 0.0000", "-0.8642 0.0000 5.2243"], "atoms_Å": ["Hf 0.8923 0.2168 1.5230", "Hf 3.3574 4.9648 3.6950", "Hf 3.7896 2.8075 1.0828", "Hf 0.4602 2.3740 4.1351", "O -0.1845 3.8465 2.7241", "O 4.4343 1.3350 2.4938", "O 4.0022 1.2557 5.1060", "O 0.2476 3.9258 0.1120", "O 1.6318 0.8613 3.4243", "O 2.6180 4.3202 1.7937", "O 2.1859 3.4521 4.4058", "O 2.0639 1.7294 0.8121"], "static_permittivity_in_r2SCAN_xx_yy_zz": [19.8, 18.3, 15.0], "supercells": {"small": {"atoms": 96, "nearest_image_Å": 10.6}, "main": {"atoms": 144, "nearest_image_Å": 12.4, "matrix": [[-1, 2, -1], [1, 2, 1], [2, -1, -1]], "k_point": [0.23, -0.23, -0.208]}, "large": {"atoms": 288, "nearest_image_Å": 15.9}}}, "notes_on_the_results": {"notes_with_values_in_HSE06_unless_they_name_another_method": ["In_Hf–Ti_Hf(+1) has a state in which atoms of the host have joined or left their sites to take the further holes, which isn't counted. It would lie under the less positive charges for a Fermi level below 0.81 eV. The state that is given lies 0.62 eV above it.", "In_Hf(+1) has a state in which atoms of the host have joined or left their sites to take the further holes, which isn't counted. It would lie under the less positive charges for a Fermi level below 0.79 eV. The state that is given lies 0.66 eV above it.", "In_Hf(+2) has a state in which atoms of the host have joined or left their sites to take the further holes, which isn't counted. It would lie under the less positive charges for a Fermi level below 0.59 eV.", "In HSE06 the host traps a hole by itself, 0.10 eV from the band's edge, so a further one that a defect holds no more than 0.05 eV deeper isn't counted."]}, "run_times": ["search of many r²SCAN relaxations, four at a time, in the small cell, 10 runs (96 atoms): 1,487 to 4,535 s each on 16 vCPUs (AMD EPYC, Intel Xeon).", "r²SCAN relaxation, in the main cell, 44 runs: 79 to 591 s each on 8 vCPUs (AMD EPYC, Intel Xeon).", "HSE06 band edges, in the primitive cell (12 atoms): 17 s on 32 vCPUs (AMD EPYC).", "r²SCAN band edges, in the primitive cell, 2 runs (12 atoms): 8 to 42 s each on 32 vCPUs (AMD EPYC).", "HSE06 relaxation, in the main cell, 30 runs: 7 to 39 s each on one H100.", "r²SCAN relaxation, in the large cell: 94 s on 32 vCPUs (AMD EPYC).", "r²SCAN relaxation, in the large cell, 4 runs: 7 to 15 s each on one H100.", "PBE0 relaxation, in the main cell, 7 runs: 6 to 19 s each on one H100.", "PBE0 band edges, in the primitive cell (12 atoms): 15 s on 32 vCPUs (AMD EPYC)."]}